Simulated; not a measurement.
{"formula": "Ce2O3", "space_group": "P-3m1", "property": "relaxed structure and ground state", "method": {"name": "PBE+D3", "program": "dft", "in_general": "The crystal is relaxed with density functional theory in a plane-wave PAW code, using PBE+D3, with spin. That is PBE, a GGA functional, with the D3(BJ) correction for dispersion forces. DFT starts from a learned potential's guess (PET-MAD or PET-OMat) where that lies near the starting structure, and from the starting structure too where the guess goes far. A few collinear magnetic orders are tried wherever a moment survives, and the relaxation keeps the starting symmetry unless such an order lowers it. All this is at 0 K, for perfectly ordered crystals, without zero-point energy, spin–orbit coupling or a Hubbard U.", "caveats": ["The ground state's runs didn't search the filling of the open d or f shell, so a state of lower energy, perhaps with a gap, may have been missed.", "A structure of 1926 has it in P321. This is the accepted one, in P-3m1."]}, "notes": ["Ce's 4f electrons are in the valence. Functionals often place such levels poorly, and we haven't tested PBE+D3 on them."], "values": {"volume_Å3_per_atom": 15.1, "density_g_per_cm3": 7.22, "formation_energy_eV_per_atom": -3.306, "band_gap_eV": 0.0, "magnetic_order": "ferromagnetic", "net_spin_moment_μB_per_formula_unit": 2.0, "largest_atomic_spin_moment_μB": 0.8}, "structure": {"cell": {"a": 3.814, "c": 5.996}, "sites": [["Ce", "2d", "1/3", "2/3", 0.2441], ["O", "1a", 0, 0, 0], ["O", "2d", "1/3", "2/3", 0.6432]], "relaxed_in": "PBE+D3", "starting_structure": "a calculated one from the Materials Project", "before_relaxation": {"space_group": "P-3m1", "cell": {"a": 3.871, "c": 5.896}, "sites": [["Ce", "2d", "1/3", "2/3", 0.2387], ["O", "1a", 0, 0, 0], ["O", "2d", "1/3", "2/3", 0.6489]]}}, "notes_on_the_results": {"notes": ["Relaxed Ce₂O₃: space group P-3m1, 5 atoms in the primitive cell, 15.10 Å³ per atom, 7.22 g/cm³", "Neighbours: Ce has 7 O (3 at 2.30, 1 at 2.39 and 3 at 2.64 Å). O1 has 6 Ce at 2.64 Å. O2 has 4 Ce (3 at 2.30 and 1 at 2.39 Å). The shortest Ce–Ce distance is 3.66 Å.", "Formation energy: −3.306 eV per atom, from fcc Ce (space group Fm-3m) and O₂ molecules.", "Magnetism: ferromagnetic, with a net moment of 2.00 μB per formula unit (μ₀M = 0.309 T). The pairs that O bridges at over 140° are Ce–O–Ce at 5.29 Å (180°). The moments within atomic spheres, whose radii are about 0.4 of each atom's shortest bond and so grow with it, are Ce 0.80, O1 −0.03 μB.", "This is the lowest state found from 13 collinear starts. On the structure relaxed from parallel spins, rougher runs with fewer k-points give the states these energies in meV per Ce, by the share of Ce–Ce pairs that are opposed: parallel, 0; none at 3.66 Å, all at 3.78 Å and none at 5.29 Å, +29; all at 3.66 Å, none at 3.78 Å and all at 5.29 Å, +51; 2/3 at 3.66 Å, 2/3 at 3.78 Å and none at 5.29 Å (0.6 μB on Ce), +58. With each relaxed and with the full k-points, the best other state lies 26 meV per Ce higher. The list leaves out further states, from +59 up.", "Band gap (PBE+D3): none, so it is a metal. The density of states at the Fermi level, averaged over about 0.1 eV, is 1.90 per eV per atom. Its spin polarisation is 100%, in favour of the majority spin. It is a half-metal: the minority spin has a gap of 3.74 eV, with the Fermi level 3.49 eV above the gap's lower edge."]}, "run_times": {"this_calculation": ["PBE+D3 single point, 18 runs: from 1 s (5 atoms, 288 k-points, light settings) to 82 s (10 atoms, 144 k-points, spin-polarised, light settings) on 4 vCPUs, summing to 6.7 min.", "PBE+D3 single point (10 atoms, 144 k-points, spin-polarised, light settings): 17 s on 16 vCPUs (AMD EPYC).", "PBE+D3 relaxation (5 atoms, 600 k-points, spin-polarised, 8 steps): 31 s on 4 vCPUs (AMD EPYC).", "PBE+D3 relaxation (10 atoms, 400 k-points, spin-polarised, 7 steps): 49 s on 16 vCPUs (Intel Xeon).", "PBE+D3 single point with band energies (5 atoms, 1,690 k-points, bands at 349 k-points, spin-polarised): 23 s on 16 vCPUs (Intel Xeon).", "PBE+D3 single point with band energies, 2 runs (5 atoms, 1,690 k-points, spin-polarised): 16 s (bands at 42 k-points) and 17 s (bands at 55 k-points) on 4 vCPUs (AMD EPYC).", "s-dftd3, D3 dispersion energies at several volumes (5 atoms): 1 s on 4 vCPUs (Intel Xeon).", "Together these used 55 vCPU-minutes."]}}